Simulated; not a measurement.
{"formula": "K2InBiO", "space_group": "P2_1/m", "property": "refractive index and optical absorption", "method": {"name": "r²SCAN with spin–orbit coupling, by independent particles, with the shift that would give HSE06's gap without the coupling, and without excitons, local fields or phonons", "program": "dft", "known_error": "In our tests it missed 15 measured gaps of compounds of Tl, Pb or Bi by 0.4 eV on average, mostly too low, and eight refractive indices were 4% too high."}, "notes": ["Each transition is smeared by 0.1 eV, which limits how well an onset is placed.", "The remaining notes are on the crystal's structure and ground state.", "The ground state's two gaps alone don't show whether spin–orbit coupling has inverted the bands.", "Without spin–orbit coupling, the gap in r²SCAN+rVV10 of a compound of Pb, Bi or Po can be far wider than the real one, as it is in PbTe and Bi₂Te₃.", "With spin–orbit coupling a gap in r²SCAN+rVV10 is usually too narrow, unless the bands are inverted, so it needn't be nearer the real one than the gap without."], "caution": "Some of these results are doubtful; see the notes after them.", "values": {"refractive_index_at_long_wavelengths": 3.02, "electronic_permittivity": 9.12, "refractive_index_at_589_nm": 2.57, "refractive_index_at_589_nm_by_polarisation": {"along b": 2.29, "at 11° from c": 2.61, "at 34° from a": 3.12}, "birefringence_at_long_wavelengths": 1.296, "birefringence_at_589_nm": 0.837, "abbe_number": null, "onset_of_direct_absorption_at_1_per_μm_eV": 0.51, "onset_above_band_gap_eV": 0.0, "onset_of_direct_absorption_at_10_per_μm_eV": 1.65, "direct_absorption_at_589_nm_per_μm": 17, "efficiency_of_an_ideal_solar_cell_0.5_μm_thick_by_direct_absorption_percent": 15.1}, "structure": {"cell": {"a": 8.345, "b": 4.497, "c": 8.584, "beta": 113.28}, "sites": [["K", "2e", 0.0905, 0.25, 0.3904], ["K", "2e", 0.6423, 0.25, 0.2389], ["In", "2e", 0.1247, 0.25, 0.9319], ["Bi", "2e", 0.7278, 0.25, 0.8385], ["O", "2e", 0.1432, 0.25, 0.7019]], "relaxed_in": "r²SCAN+rVV10", "starting_structure": "a calculated one from the Alexandria database"}, "ground_state": {"method": "r²SCAN+rVV10", "program": "dft", "energy_above_hull_meV_per_atom": 70, "magnetic_order": "none"}, "notes_on_the_results": {"notes": ["Every transition is moved up by 0.16 eV, which without the coupling would make the least direct gap 0.77 eV, as in HSE06. The coupling narrows r²SCAN's least direct gap by 0.25 eV, to 0.35 eV, which the shift makes 0.51 eV. It narrows r²SCAN's band gap by 0.25 eV, and the same change turns the 0.77 eV in HSE06 into 0.51 eV.", "Some polarisation reaches 1 per μm at 0.51 eV, and at 1.46 eV all of them do, a spread of 0.95 eV. The first polarisation lies along b and the last at 8° from c, 90° apart.", "Up to 8 eV, the mean ε₂, smoothed by 0.1 eV, has peaks of 3.4 at 1.1 eV, 5.7 at 1.9 eV, 7.8 at 3.4 eV and 7.5 at 4.5 eV.", "Light of 589 nm lies above the direct gap, so the index there is the real part of a complex one, which we haven't tested and which can change fast with the wavelength. The mean index rises by 0.2270 from 656 to 486 nm, for an Abbe number of 6.9, which doesn't count, since the crystal absorbs at or near those wavelengths.", "Sunlight (AM1.5G) offers 66.4 mA/cm² above the band gap of 0.51 eV, of which a film 500 nm thick on a mirror, with no reflection at its front, absorbs 65.0. With only the radiative loss of a perfect absorber with that gap, a film's efficiency would be 15.1%.", "Without the coupling, by the same functional and shift, absorption would reach 1 per μm at 0.77 eV, which is at its band gap of 0.77 eV; the spread between polarisations would be 1.13 eV; at 589 nm the absorption would be 21 per μm and the index 3.07; a film's efficiency would be 24.2%."]}, "run_times": {"this_property": ["r²SCAN single point, 2 runs (10 atoms): 21 s (32 k-points) and 27 s (140 k-points) on 4 vCPUs (Intel Xeon).", "r²SCAN single point with band energies (10 atoms, 80 k-points, bands at 141 k-points): 16 s on 16 vCPUs (Intel Xeon).", "r²SCAN single point with band energies (10 atoms, 80 k-points, bands at 5 k-points): 21 s on 4 vCPUs (Intel Xeon).", "HSE06 single point with band energies (10 atoms, 54 k-points, bands at 4 k-points): 37 s on 16 vCPUs (Intel Xeon).", "r²SCAN+SOC single point with band energies (10 atoms, 54 k-points, with a search for the band edges over many further k-points): 8 s on 16 vCPUs (AMD EPYC).", "r²SCAN+SOC ground state and band symmetries (10 atoms, 96 k-points): 2.7 min on 16 vCPUs (Intel Xeon).", "r²SCAN+SOC single point with independent-particle optics (10 atoms, 150 k-points, 1,200-point k-mesh for the optics, 210 bands): 5.2 min on 16 vCPUs (AMD EPYC).", "r²SCAN single point with independent-particle optics (10 atoms, 150 k-points, 1,200-point k-mesh for the optics, 105 bands): 87 s on 16 vCPUs (Intel Xeon).", "r²SCAN single point with independent-particle optics (10 atoms, 120 k-points, 60-point k-mesh for the optics, 105 bands, k·p interpolation between the k-points): 3.0 min on 4 vCPUs (Intel Xeon).", "Together these used 3.0 vCPU-hours."]}}